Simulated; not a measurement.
{"formula": "HfCoSb", "space_group": "F-43m", "property": "large polarons", "method": {"name": "r²SCAN, by Fröhlich's model and Feynman's solution of it, from the band masses, the Born charges and the vibrations at Γ", "program": "our DFT code", "known_error": "In our tests on six simple semiconductors and halides, the electrons' coupling lay within 20% of the value that follows from measurements in five (listed by Devreese, arXiv:cond-mat/0004497) and was half of it in CuCl (whose measured phonon we took from memory), and holes, edges of d or f bands and compounds of Pb, Bi or Po weren't tested."}, "notes": ["Spin–orbit coupling is left out. Where an edge is made of the levels of Hf or Sb, other than s levels, it can change that carrier's mass severalfold, and the other values change with the mass.", "Masses are in electron masses, at the polar phonons' energy from each band edge, and α is the Fröhlich coupling. The model leaves out short-range forces, which can trap a carrier whatever its α.", "The remaining notes are on the crystal's structure and ground state.", "The gap in r²SCAN is typically 20 to 30% too narrow, by our tests."], "caution": "Some of these results are doubtful; see the notes after them.", "values": {"electron_frohlich_coupling": 0.503, "electron_polaron_binding_meV": 18, "electron_polaron_mass_m_e": 1.6, "hole_frohlich_coupling": null, "hole_polaron_binding_meV": null, "hole_polaron_mass_m_e": null, "mean_longitudinal_polar_phonon_meV": 35}, "structure": {"cell": {"a": 6.028}, "sites": [["Hf", "4a", 0, 0, 0], ["Co", "4c", 0.25, 0.25, 0.25], ["Sb", "4b", 0.5, 0.5, 0.5]], "relaxed_in": "r²SCAN", "starting_structure": "a calculated one from the Open Quantum Materials Database"}, "ground_state": {"method": "r²SCAN", "program": "our DFT code", "energy_above_hull_meV_per_atom": 0, "magnetic_order": "none"}, "repeats": [{"of": "large polarons", "report": ["Where the record gives no value, any figure that this repeat has for it isn't a value either.", "Large polarons: repeated with the Born charges, from Berry phases, and the vibrations in VASP with r²SCAN, and the bands from VASP, at its own edges. The second code's response to finite fields didn't converge. So the electronic permittivity is our DFT code's again, and is unchecked.", "ε∞ is 16.28 and ε₀ is 24.4, and 1/ε∞ − 1/ε₀, as a mean over directions, is 0.0204. The longitudinal polar modes that screen most lie at about 36 meV.", "Electrons, at X: the conductivity mass is 1.5, and α uses ⟨√m⟩² = 1.6. With a mean phonon of 35 meV, α is 0.51 and the length √(ħ/2mω) is 8.2 Å. The polaron is bound by 18.1 meV, and its mass is 1.6. With the band's anisotropy, the coupling is taken to add to the mass as α = 0.57 would in a round band. By direction and band, the masses run from about 1.1 to 4.5 or more, so one mass stands for them only roughly.", "Holes, at L: the conductivity mass is 1.3, and α uses ⟨√m⟩² = 1.3, over 2 bands. With a mean phonon of 35 meV, α is 0.46 and the length √(ħ/2mω) is 9.0 Å. The polaron is bound by 16.4 meV, and its mass is 1.4. By direction and band, the masses run from about 0.73 to 2.5 or more, so one mass stands for them only roughly. None of these numbers for the holes counts as a value, since in r²SCAN they would be shared with another valley at Γ, within 0.05 eV of this one, which the model leaves out."]}], "notes_on_the_results": {"notes": ["ε∞ is 16.28 and ε₀ is 24.3, and 1/ε∞ − 1/ε₀, as a mean over directions, is 0.0203. The longitudinal polar modes that screen most lie at about 36 meV.", "Electrons, at X: the conductivity mass is 1.4, and α uses ⟨√m⟩² = 1.6. Summed over the polar modes, α is 0.50, and with a mean phonon of 35 meV the length √(ħ/2mω) is 8.2 Å. The polaron is bound by 17.9 meV, and its mass is 1.6. With the band's anisotropy, the coupling is taken to add to the polaron's mass as α = 0.57 would in a round band. By direction and band, the masses run from about 1.1 to 4.4 or more, so one mass stands for them only roughly.", "Holes, at L: the conductivity mass is 1.3, and α uses ⟨√m⟩² = 1.3, over 2 bands. Summed over the polar modes, α is 0.46, and with a mean phonon of 35 meV the length √(ħ/2mω) is 9.0 Å. The polaron is bound by 16.3 meV, and its mass is 1.4. By direction and band, the masses run from about 0.73 to 2.5 or more, so one mass stands for them only roughly. None of these numbers for the holes counts as a value, since in r²SCAN another valley at Γ, or a flat stretch of the band, lies within 0.05 eV of their edge, and the model leaves that out.", "With so narrow a calculated gap, ε∞ and a light band's mass can be far off, and the polarons' values with them."]}, "run_times": {"this_property": ["Our DFT code, r²SCAN DFPT Γ-point phonons, permittivity and Born charges with their ground state (3 atoms, 7×7×7 k-mesh, further k-points of its own for the field's response): 13 s on 4 vCPUs (AMD EPYC).", "Our DFT code, r²SCAN single point with band energies, 4 runs (3 atoms, 6×6×6 k-mesh): from 3 s (bands at 56 k-points) to 3 s (bands at 2 k-points) on 4 vCPUs (AMD EPYC), summing to 12 s.", "Together these used 1.7 vCPU-minutes."]}}